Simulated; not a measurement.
{"formula": "LaAuO", "space_group": "P4/nmm", "property": "refractive index and optical absorption", "method": {"name": "r²SCAN by independent particles, moved to HSE06's gap, without excitons, local fields, phonons or spin–orbit coupling", "program": "dft", "known_error": "In our tests on 54 crystals with direct gaps over 1.2 eV, it missed the refractive index measured below the gap by 3% on average, while Abbe numbers were about a quarter too high, and absorption near the edge was often only half the measured."}, "notes": ["If p, d or f levels of Au form a band edge, spin–orbit coupling mixes them, which can shrink the spread between polarisations. r²SCAN misplaces the f levels of La, so the transitions from or to them are unreliable."], "caution": "Some of these results are doubtful; see the notes after them.", "values": {"refractive_index_at_long_wavelengths": 3.75, "electronic_permittivity": 14.1, "refractive_index_at_589_nm": 4.39, "refractive_index_at_589_nm_by_polarisation": {"across c": 4.39, "along c": 4.41}, "birefringence_at_long_wavelengths": 0.937, "birefringence_at_589_nm": 0.024, "abbe_number": null, "onset_of_direct_absorption_at_1_per_μm_eV": 0.89, "onset_above_band_gap_eV": 0.51, "onset_of_direct_absorption_at_10_per_μm_eV": 0.94, "direct_absorption_at_589_nm_per_μm": 34, "efficiency_of_an_ideal_solar_cell_0.5_μm_thick_by_direct_absorption_percent": 6.3}, "structure": {"origin_choice": 2, "cell": {"a": 4.05, "c": 7.562}, "sites": [["La", "2c", 0.25, 0.25, 0.1633], ["Au", "2c", 0.25, 0.25, 0.587], ["O", "2a", 0.75, 0.25, 0]], "relaxed_in": "r²SCAN", "starting_structure": "a calculated one, made by putting other elements into a structure from the Materials Project or the Crystallography Open Database and relaxing it with the learned potential PET-OMat"}, "ground_state": {"method": "r²SCAN", "program": "dft", "energy_above_hull_meV_per_atom": 0, "magnetic_order": "none"}, "notes_on_the_results": {"notes": ["Every transition is moved down by 0.11 eV, which makes the least direct gap 0.89 eV, as in HSE06. The band gap in HSE06 is 0.38 eV, and without phonons nothing is absorbed between the two.", "The transition across r²SCAN's least direct gap, at M, is allowed: its Kane energy 2|p|²/m is 2.99 eV, as a mean over polarisations (4.5 across c and 0.00 along c). Several states lie at each end, and the Kane energy is summed over those at one end.", "Some polarisation reaches 1 per μm at 0.89 eV, and at 1.39 eV all of them do, a spread of 0.50 eV. By axis, it is first reached at 0.89 eV across c and 1.39 eV along c.", "Up to 8 eV, the mean ε₂, smoothed by 0.1 eV, has peaks of 11 at 1.1 eV, 19 at 2.3 eV and 6.9 at 6.0 eV.", "Light of 589 nm lies above the direct gap, so the index there is the real part of a complex one, which we haven't tested and which can change fast with the wavelength. The mean index doesn't rise from 656 nm to 486, where it is 3.86 and 2.77, so it has no Abbe number.", "Sunlight (AM1.5G) offers 67.2 mA/cm² above the band gap of 0.38 eV, of which a film 500 nm thick on a mirror, with no reflection at its front, absorbs 52.1 by direct transitions. With only the radiative loss of a perfect absorber with that gap, a film's efficiency would be 6.3%.", "Spin–orbit coupling, which is left out, narrows the least direct gap by 0.05 eV, and may move the onsets by as much.", "The onsets share the error of HSE06's gap. In our tests on 27 semiconductors to which it gave under 1 eV, HSE06 missed the measured gap by 0.2 eV on average.", "The remaining notes are on the crystal's structure and ground state.", "In r²SCAN, a gap as narrow as this crystal's is often half the real one, or less."]}, "run_times": {"this_property": ["HSE06 single point with band energies (6 atoms, 128 k-points, bands at 3 k-points): 23 s on 16 vCPUs (AMD EPYC).", "r²SCAN single point with independent-particle optics, 2 runs (6 atoms, 294 k-points): 10 s (1 k-point for the optics, 34 empty bands) and 2.6 min (49 empty bands, k·p interpolation between the k-points) on 4 vCPUs (AMD EPYC).", "Together these used 17 vCPU-minutes."]}}